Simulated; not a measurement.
{"formula": "LaNiCuGaSn", "space_group": "P4/nmm", "property": "plasma frequency and Fermi velocity", "method": {"name": "r²SCAN", "program": "The DFT code and BoltzTraP2 26.3.1", "known_error": "In our tests on 28 metals, its plasma frequencies missed the measured ones by 13% in the median and were mostly too high, most of all in the magnets Fe and FeSn, at 1.7 and 2.6 times the measured."}, "notes": ["BoltzTraP2 interpolated the bands from 270 irreducible k-points. The sums over the Fermi surface are at 300 K, without spin–orbit coupling. The plasma frequency is Drude's, unscreened. All electrons are taken to have one mean free path λ, which isn't calculated. Correlations that make electrons heavier are left out."], "values": {"plasma_frequency_eV": 3.81, "rms_fermi_velocity_1e5_m_per_s": 4.71, "resistivity_times_mean_free_path_1e-16_ohm_m2": 16.8, "lowest_plasma_frequency_eV": 2.74, "highest_plasma_frequency_eV": 4.25, "resistivity_times_mean_free_path_along_best_axis_1e-16_ohm_m2": 13.4, "resistivity_times_mean_free_path_along_worst_axis_1e-16_ohm_m2": 34.2}, "structure": {"origin_choice": 2, "cell": {"a": 4.4, "c": 10.015}, "sites": [["La", "2c", 0.25, 0.25, 0.2556], ["Ni", "2c", 0.25, 0.25, 0.6033], ["Cu", "2a", 0.75, 0.25, 0], ["Ga", "2b", 0.75, 0.25, 0.5], ["Sn", "2c", 0.25, 0.25, 0.8555]], "relaxed_in": "r²SCAN", "starting_structure": "a calculated one from the Open Quantum Materials Database"}, "ground_state": {"method": "r²SCAN", "program": "dft", "energy_above_hull_meV_per_atom": 8, "magnetic_order": "none"}, "notes_on_the_results": {"notes": ["The plasma frequency is 4.25 eV in the ab plane and 2.74 along c, with a root mean square of 3.81. On their own k-mesh, these sums have 0.49 states per eV and atom at the Fermi level.", "The resistivity times λ is 13.4 × 10⁻¹⁶ Ω m² in the ab plane and 34.2 along c, with a harmonic mean of 16.8."]}, "run_times": {"this_property": ["r²SCAN single point with band energies (10 atoms, 256 k-points, bands at 50 k-points): 21 s on 4 vCPUs (AMD EPYC).", "r²SCAN single point with band energies, 4 runs (10 atoms, 256 k-points): from 10 s (bands at 126 k-points) to 24 s (bands at 320 k-points) on 16 vCPUs (AMD EPYC), summing to 69 s.", "BoltzTraP2, band interpolation and Boltzmann transport, 3 runs (10 atoms, 7 bands): from 5 s (50 irreducible k-points) to 6 s (126 irreducible k-points) on 4 vCPUs (AMD EPYC), summing to 16 s.", "Together these used 21 vCPU-minutes."]}}